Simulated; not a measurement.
{"formula": "Hg3BrF", "space_group": "Imm2", "property": "relaxed structure and formation energy", "method": {"name": "r²SCAN+rVV10", "program": "our DFT code"}, "notes": ["The values with spin–orbit coupling rest on a further run, with no atom moved. All the others leave it out. In our tests on six compounds, our DFT code and VASP differed by 0.01 eV per atom on average in the coupling's effect on the formation energy.", "The hull is built from a list of measured and predicted phases of these elements, in the same method. Most of those were relaxed by a learned potential and then loosely by DFT, which in a few left the potential's cell as it was.", "A label such as Hg1 counts that element's sites, in the structure's order.", "The formation energy is relative to solid Hg, solid Br₂ and F₂ molecules.", "Our list of phases has no other structure of this formula, so none was compared."], "caution": "Some of these results are doubtful; see the notes after them.", "values": {"formation_energy_eV_per_atom": -0.645, "energy_above_hull_meV_per_atom": 103, "cohesive_energy_eV_per_atom": 1.56, "band_gap_eV": 1.03, "gap_is_direct": false, "least_direct_gap_eV": 1.12, "density_g_per_cm3": 8.74, "volume_Å3_per_atom": 26.63, "magnetic_order": "none", "formation_energy_with_spin_orbit_eV_per_atom": -0.629, "band_gap_with_spin_orbit_eV": 1.04, "least_direct_gap_with_spin_orbit_eV": 1.13, "dimensions_of_bonding": 3, "is_polar": true, "nearest_neighbours_Å": {"Hg–F": 2.38, "Hg–Hg": 2.62, "Hg–Br": 2.93}, "neighbours": {"Hg1": "2 Hg at 2.62 Å, 2 F at 2.62 Å and 1 Br at 3.31 Å [HgF₂Br, flat, with angles of 99 and 130°]", "Hg2": "1 F at 2.38 Å, 1 Hg at 2.62 Å and 2 Br at 2.93 Å [HgFBr₂, with angles of 74 and 86°]", "Br": "5 Hg (4 at 2.93 and 1 at 3.31 Å)", "F": "4 Hg (2 at 2.38 and 2 at 2.62 Å)"}, "lowest_mixture_of_other_formulas": [{"formula": "HgBr", "space_group": "I4/mmm", "share_of_atoms": 0.4, "formation_energy_eV_per_atom": -0.492, "structure_is_from": "the Materials Project"}, {"formula": "HgF", "space_group": "I4/mmm", "share_of_atoms": 0.4, "formation_energy_eV_per_atom": -1.377, "structure_is_from": "the Materials Project"}, {"formula": "Hg", "share_of_atoms": 0.2}], "energy_above_that_mixture_meV_per_atom": 103}, "structure": {"cell": {"a": 3.991, "b": 8.835, "c": 7.551}, "sites": [["Hg", "2a", 0, 0, 0], ["Hg", "4d", 0, 0.2887, 0.08], ["Br", "2a", 0, 0, 0.439], ["F", "2b", 0, 0.5, 0.2747]], "relaxed_in": "r²SCAN+rVV10", "before_relaxation": {"source": "a calculated one from the Alexandria database", "space_group": "Imm2", "cell": {"a": 5.344, "b": 8.588, "c": 6.884}, "sites": [["Hg", "2a", 0, 0, 0], ["Hg", "4d", 0, 0.2859, 0.1589], ["Br", "2a", 0, 0, 0.586], ["F", "2b", 0, 0.5, 0.3725]]}}, "notes_on_the_results": {"notes": ["DFT reaches this structure both by itself and after a learned potential has taken the relaxation's first steps. No distortion of lower symmetry was looked for, except any that an order of spins or orbitals brings, so the crystal may be unstable against one.", "The crystal's relaxation moved far from the starting structure.", "Through its 1 Br and 2 F, Hg1 shares corners with 10 Hg (Hg–F/Br–Hg 99 to 114°). Through its 2 Br and 1 F, Hg2 shares a face with 1 Hg, and corners with 8 Hg (Hg–Br/F–Hg 86 to 137°).", "The crystal's strongest bonds, judged by their lengths, formed chains before its relaxation, and now form a three-dimensional network. A bond that joins them, Hg–Br, has shortened from 3.28 to 2.93 Å.", "No moments survive from a start with parallel spins.", "The band gap is indirect, from the zone-boundary point k = (0, 1, 0) to a point near k = (0, 0, 0.7). At their nearest, the two edges' k-points lie 0.25 Å⁻¹ apart. The least direct gap lies at a point near k = (0, 0, 0.74). Here k is in the reciprocal axes of the conventional cell.", "At its size, the gap in r²SCAN+rVV10 is typically 20 to 40% too narrow, by our tests, and can be under half the real one."], "on_the_method": {"known_error": "On compounds with a large volume per atom in our tests, it missed measured formation enthalpies by 0.06 eV per atom and volumes by 1.7% on average. Its competing phases and elements may have used any of our builds. Put on one zero, their energies agreed within 0.13 meV per atom in nine of ten, but about one magnetic run in fifty ended in another state."}}, "run_times": {"relaxation_and_ground_state": ["The learned potential PET-MAD, first guess at the structure, which DFT may not use (5 atoms): 20 s on 4 vCPUs (Intel Xeon).", "Our DFT code, r²SCAN+rVV10 single point, 3 runs (5 atoms): from 10 s (45 k-points) to 23 s (72 k-points, spin-polarised) on 4 vCPUs (Intel Xeon), summing to 46 s.", "Our DFT code, r²SCAN+rVV10 relaxation, 4 runs (5 atoms): from 12 s (45 k-points, 2 steps) to 84 s (144 k-points, 16 steps) on 4 vCPUs (Intel Xeon), summing to 3.1 min.", "Our DFT code, r²SCAN+rVV10 relaxation (5 atoms, 320 k-points, 4 steps): 5 s on 16 vCPUs (AMD EPYC).", "Our DFT code, r²SCAN+rVV10 single point with band energies, 3 runs (5 atoms, 81 k-points): from 12 s (bands at 15 k-points) to 33 s (bands at 101 k-points) on 4 vCPUs (Intel Xeon), summing to 58 s.", "Our DFT code, r²SCAN+rVV10+SOC single point with band energies (5 atoms, 45 k-points, bands at 13 k-points): 22 s on 4 vCPUs (Intel Xeon).", "Together these used 23 vCPU-minutes."]}}